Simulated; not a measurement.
{"formula": "Bi2Ge3O9", "space_group": "P6_3/m", "property": "the elastic constants, and the bulk, shear and Young's moduli", "method": {"name": "small strains, starting from the crystal as relaxed in PBEsol", "program": "our DFT code", "run_in": "PBEsol", "as_run": ["Our DFT code strained the relaxed crystal, in PBEsol."], "in_general": "The cell is strained slightly along each independent direction, its atoms are relaxed, and the elastic constants are read from the stresses, in the ground state's own method and magnetic order. The moduli are Hill's means for a dense polycrystal at 0 K. They say how a perfect crystal gives at first, and nothing of when it yields or breaks. Our DFT code, VASP or ABINIT gives the forces and stresses, and our own scripts fit the constants to them. Outside our DFT code they also relax the atoms, and they correct VASP's stress for its cutoff."}, "notes": ["Our DFT code strained the relaxed crystal, in PBEsol."], "structure": {"cell": {"a": 6.951, "c": 9.979}, "sites": [["Bi", "4f", "1/3", "2/3", 0.0279], ["Ge", "6h", 0.2934, 0.0734, 0.25], ["O", "6h", 0.0659, 0.7948, 0.25], ["O", "12i", 0.0732, 0.6446, 0.6028]], "relaxed_in": "PBEsol", "starting_structure": "a measured one from the Crystallography Open Database"}, "values": {"bulk_modulus_in_GPa": 48, "shear_modulus_in_GPa": 32, "Young's_modulus_in_GPa": 79}, "notes_on_the_results": {"notes": ["Elastic constants in GPa (atoms relaxed under strains of about 1%, x along a and y in the plane of a and b): C₁₁ = 104, C₁₂ = 20.0, C₁₃ = 28.7, C₃₃ = 74.4, C₄₄ = 27.2.", "A polycrystal, by Hill's mean: bulk modulus 48.2 GPa, shear modulus 32.1 GPa, Young's modulus 78.7 GPa, Poisson's ratio 0.23."]}, "run_times": {"this_calculation": ["Our DFT code, PBEsol relaxation in a fixed cell for the elastic constants, 5 runs (28 atoms, 75 k-points): from 8 s (1 step) to 27 s (6 steps) on 16 vCPUs, summing to 85 s."]}}